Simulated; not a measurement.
{"material": "amorphous SiO₂/largely crystalline HfO₂ with an oxide layer of 50% Ba and 50% In, at 3.6×10¹⁴ cations/cm²", "family": "thinner and thicker dipole layers between amorphous silica and largely crystalline hafnia", "design": {"dopant": "Ba", "codopant": "In", "share": 50, "cations": 4}, "added_cations_1e14_per_cm2": {"Ba": 1.81, "In": 1.81}, "method": "Learned potentials made this structure. NEP89 quenched the two films, and PET-MAD relaxed them, and then, with every mass set to 25 u, melted the middle of the stack at 5000 K, held it at 3200 K for 4.5 ps, cooled it to 1400 K in 9 ps and then to 100 K, and relaxed it. r²SCAN at 500 eV (PAW, Γ point, dipole correction) then relaxed it for up to 12 steps, towards 0.12 eV/Å. Atoms tagged 0 stayed where the potentials put them, and those tagged 2 moved as one body. The undoped stacks' and crystalline oxides' values were calculated beforehand in the DFT code, with the same PAW files. A threshold shift is the vacuum step of a blank, which is the same stack with a layer of HfO₂, less this stack's. The blank's layer has as many cations as this one. What HSE06 adds to the blank is taken from a blank with eight. No cell was tested for whether bonds still join the silica to the hafnia.", "check_against_measurements": "At this dose the method failed its check. With La, Al and Y, mean shifts from the blank were 0.165 V off, where predicting no shift gives 0.166, though the three came out in the measured order. From the stack with no layer, which wasn't the check's zero, they were 0.05 V off. The measured values were interpolated or scaled from other doses, and the other elements and quantities are unchecked at this one. No measured shift was compared for Ba. No measured shift was compared for In.", "limits": "There is no silicon channel, gate metal or fixed charge, and the layer was put at the interface by hand. The potentials have no explicit long-range electrostatics. PET-MAD's energies favour large dipoles more than r²SCAN's do, so it probably exaggerates differences between layers. The slab's free faces can set its gap. The melt's height is fixed by an assumed volume for each oxide, which the added thickness mostly repeats.", "note": "This is one small glass. Its step scatters from glass to glass by 0.6 to 1.2 V, depending on the layer, so only the mean of many is a prediction. A state's shares are as the DFT code divides it among the atoms, and another division would give other shares.", "zero_of_the_shifts": "The blank only adds HfO₂ to HfO₂, which should shift nothing, yet its vacuum step lies 0.21 ± 0.05 V from that of the stack with no layer, for an unknown cause. So the zero of these shifts is unsure by about that much, and those from the blank were mostly more negative than the measured ones.", "threshold_shift_of_all_cells_V": {"mean": -0.468, "standard_error": 0.082, "cells": 128, "mean_from_the_stack_with_no_layer": -0.255}, "r2SCAN": {"vacuum_step_hafnia_less_silica_eV": -1.743, "slab_gap_eV": 3.608, "highest_filled_state_shares": {"O": 0.95, "Si": 0.04, "Hf": 0.0, "Ba": 0.01, "In": 0.0}, "lowest_empty_state_shares": {"O": 0.42, "Si": 0.0, "Hf": 0.57, "Ba": 0.0, "In": 0.01}, "threshold_shift_V": 0.494, "largest_force_left_eV_per_angstrom": 0.114, "dopants": {"Ba": {"effective_coordination_number": 5.94, "oxygen_bond_angstrom": 2.793, "share_of_its_oxygens_on_Si": 0.57, "share_of_its_oxygens_on_Hf": 0.64}, "In": {"effective_coordination_number": 4.42, "oxygen_bond_angstrom": 2.073, "share_of_its_oxygens_on_Si": 0.56, "share_of_its_oxygens_on_Hf": 0.56}}, "Si_O_Si_bridges": 41, "oxygens_on_one_Si": 14, "O_O_bonds": 0}, "structure_from_the_learned_potentials": {"cell_angstrom": [10.5, 10.5, 28.0], "elements": "O O O O O O O O O O Si O O Si O Si O Si Si Si O O Si O Si Si O O O O O O O O O Si Si Si Si O O O O Si Si Si Si O O O O O O Si O Si Si Si O Si Si O O O Si O O O O O O O Hf O O Hf O O O Hf Hf O Hf O Hf Hf Hf Hf O Hf O O Hf O O O Hf Hf Hf O O O O O O O O O O O O Hf Hf O Hf Hf O O O Hf O O Hf O O O O O Hf O O O O O O Hf O O Hf O O O O Hf Ba O In O O O Ba O In", "tags": "000000101001100110010111001110000001011111110011010100101011101010111111111211222211112211212122112222211112221211221211111121212122122122112222111111111", "positions_angstrom": [[5.554, 1.892, 6.3], [6.562, 4.452, 5.792], [10.26, 9.547, 7.737], [0.335, 1.472, 8.856], [4.855, 10.169, 7.664], [3.696, 0.195, 5.324], [8.28, 7.038, 19.083], [0.95, 10.071, 5.41], [1.016, 7.923, 12.054], [6.982, 8.707, 7.765], [5.445, 3.518, 6.594], [6.182, 0.447, 14.179], [7.424, 9.767, 12.134], [2.313, 3.588, 6.228], [0.058, 5.784, 8.003], [3.434, 7.014, 9.438], [3.124, 8.111, 16.44], [0.138, 5.9, 6.388], [1.889, 1.726, 8.46], [7.628, 6.812, 10.974], [4.656, 7.613, 8.57], [1.929, 7.658, 9.0], [2.8, 6.534, 16.098], [7.285, 2.115, 11.822], [2.177, 0.62, 5.784], [10.296, 10.442, 9.066], [8.071, 4.544, 12.276], [2.309, 0.138, 11.997], [7.952, 3.682, 9.757], [8.821, 9.131, 5.707], [3.919, 3.954, 6.136], [5.776, 3.847, 8.184], [0.394, 7.495, 6.039], [2.238, 0.575, 7.392], [6.264, 9.827, 5.524], [7.525, 9.702, 10.496], [7.304, 8.705, 6.152], [7.023, 9.659, 13.713], [1.349, 6.114, 8.947], [0.501, 5.337, 12.83], [8.73, 0.02, 9.735], [6.625, 5.787, 10.168], [3.755, 6.966, 10.971], [2.737, 1.659, 11.502], [7.601, 5.665, 6.234], [6.919, 4.729, 8.988], [0.99, 9.615, 11.822], [7.774, 8.14, 10.147], [7.612, 5.646, 7.856], [2.894, 5.528, 8.805], [9.173, 5.46, 5.788], [0.23, 3.534, 14.364], [2.057, 3.175, 7.775], [10.387, 9.056, 6.195], [0.631, 9.752, 10.254], [5.102, 0.3, 6.18], [7.324, 5.524, 13.27], [5.566, 8.991, 8.53], [9.849, 3.013, 11.672], [0.425, 3.616, 12.721], [8.258, 3.256, 11.31], [7.103, 7.134, 5.697], [6.844, 6.803, 12.398], [1.957, 2.213, 5.361], [0.269, 6.526, 11.664], [1.336, 4.87, 5.878], [5.999, 9.817, 9.891], [9.204, 6.629, 11.371], [1.801, 2.895, 12.226], [0.897, 5.696, 10.439], [2.654, 1.708, 9.875], [10.426, 10.136, 12.878], [3.18, 8.045, 18.432], [1.565, 0.839, 15.378], [8.478, 9.642, 18.891], [1.23, 7.169, 21.144], [10.196, 4.337, 16.834], [8.346, 2.198, 19.068], [8.229, 5.803, 22.62], [9.98, 4.504, 22.249], [4.732, 1.92, 21.147], [4.732, 5.8, 22.616], [7.467, 7.644, 15.654], [8.397, 6.097, 14.358], [0.794, 2.453, 16.142], [6.354, 9.671, 18.802], [6.478, 9.752, 22.246], [6.482, 4.507, 22.247], [5.129, 4.59, 17.955], [6.46, 2.876, 18.327], [6.478, 8.28, 20.854], [2.587, 3.102, 16.969], [1.229, 1.918, 21.148], [2.804, 5.949, 17.648], [1.228, 8.609, 22.669], [8.228, 0.551, 22.623], [5.274, 4.326, 15.72], [9.798, 8.176, 18.289], [9.978, 9.754, 22.247], [2.98, 3.029, 20.862], [9.98, 3.03, 20.861], [8.226, 8.609, 22.666], [4.733, 3.36, 22.673], [4.852, 7.12, 19.077], [9.373, 7.095, 16.538], [6.559, 2.98, 16.418], [7.8, 4.517, 18.553], [4.726, 0.55, 22.619], [9.98, 8.28, 20.857], [2.98, 8.281, 20.857], [6.698, 8.237, 17.404], [8.229, 7.168, 21.142], [6.568, 6.149, 18.336], [6.176, 8.389, 14.328], [4.729, 7.168, 21.142], [2.981, 4.504, 22.249], [1.23, 4.078, 19.251], [1.23, 5.799, 22.617], [3.845, 5.744, 15.186], [9.819, 3.832, 18.787], [1.366, 6.458, 15.348], [8.364, 9.347, 14.676], [3.114, 4.022, 18.614], [6.776, 0.743, 17.718], [8.23, 3.361, 22.673], [6.087, 4.694, 13.844], [9.977, 5.751, 20.661], [4.365, 9.676, 18.443], [8.23, 1.917, 21.148], [1.191, 7.806, 18.966], [1.229, 3.358, 22.676], [2.972, 0.502, 20.662], [4.196, 2.17, 11.856], [2.98, 5.753, 20.662], [9.975, 0.502, 20.663], [10.161, 5.573, 15.322], [4.729, 8.608, 22.67], [6.477, 0.502, 20.662], [8.989, 0.755, 17.676], [4.606, 2.382, 19.052], [1.226, 0.549, 22.621], [6.481, 5.752, 20.659], [6.482, 3.031, 20.859], [2.978, 9.755, 22.247], [4.14, 0.548, 15.964], [4.474, 2.844, 14.661], [10.285, 10.264, 14.882], [0.101, 2.014, 18.067], [10.176, 9.67, 17.002], [9.403, 1.458, 15.847], [3.682, 5.123, 12.48], [6.585, 5.937, 16.301], [5.758, 2.163, 13.162]]}, "structure_after_r2SCAN": {"cell_angstrom": [10.5, 10.5, 28.0], "elements": "O O O O O O O O O O Si O O Si O Si O Si Si Si O O Si O Si Si O O O O O O O O O Si Si Si Si O O O O Si Si Si Si O O O O O O Si O Si Si Si O Si Si O O O Si O O O O O O O Hf O O Hf O O O Hf Hf O Hf O Hf Hf Hf Hf O Hf O O Hf O O O Hf Hf Hf O O O O O O O O O O O O Hf Hf O Hf Hf O O O Hf O O Hf O O O O O Hf O O O O O O Hf O O Hf O O O O Hf Ba O In O O O Ba O In", "tags": "000000101001100110010111001110000001011111110011010100101011101010111111111211222211112211212122112222211112221211221211111121212122122122112222111111111", "positions_angstrom": [[5.554, 1.892, 6.3], [6.562, 4.452, 5.792], [10.26, 9.547, 7.737], [0.335, 1.472, 8.856], [4.855, 10.169, 7.664], [3.696, 0.195, 5.324], [8.102, 6.861, 19.075], [0.95, 10.071, 5.41], [0.965, 7.665, 11.894], [6.982, 8.707, 7.765], [5.445, 3.518, 6.594], [6.062, 0.212, 14.185], [7.413, 9.71, 12.15], [2.313, 3.588, 6.228], [0.058, 5.784, 8.003], [3.49, 6.89, 9.41], [2.962, 7.886, 16.435], [0.138, 5.9, 6.388], [1.889, 1.726, 8.46], [7.776, 6.768, 10.847], [4.656, 7.613, 8.57], [1.95, 7.553, 9.14], [2.63, 6.309, 16.113], [7.192, 1.956, 11.695], [2.177, 0.62, 5.784], [10.296, 10.442, 9.066], [7.9, 4.351, 12.346], [2.262, -0.112, 11.95], [7.905, 3.657, 9.762], [8.821, 9.131, 5.707], [3.919, 3.954, 6.136], [5.776, 3.847, 8.184], [0.394, 7.495, 6.039], [2.238, 0.575, 7.392], [6.264, 9.827, 5.524], [7.591, 9.678, 10.508], [7.304, 8.705, 6.152], [6.951, 9.458, 13.693], [1.412, 6.013, 8.895], [0.486, 5.098, 12.721], [8.728, 0.082, 9.738], [6.646, 5.838, 10.118], [3.847, 6.64, 10.914], [2.653, 1.428, 11.501], [7.601, 5.665, 6.234], [6.919, 4.729, 8.988], [0.945, 9.364, 11.769], [8.07, 8.164, 10.176], [7.612, 5.646, 7.856], [2.949, 5.514, 8.57], [9.173, 5.46, 5.788], [0.103, 3.371, 14.354], [2.057, 3.175, 7.775], [10.387, 9.056, 6.195], [0.566, 9.659, 10.233], [5.102, 0.3, 6.18], [7.259, 5.519, 13.199], [5.566, 8.991, 8.53], [9.731, 2.865, 11.669], [0.334, 3.409, 12.713], [8.16, 3.148, 11.292], [7.103, 7.134, 5.697], [7.104, 6.85, 12.309], [1.957, 2.213, 5.361], [0.309, 6.226, 11.505], [1.336, 4.87, 5.878], [6.052, 9.699, 9.924], [9.28, 6.201, 11.035], [1.679, 2.605, 12.264], [1.081, 5.393, 10.36], [2.627, 1.606, 9.88], [10.409, 9.791, 12.898], [3.002, 7.854, 18.425], [1.44, 0.654, 15.391], [8.289, 9.47, 18.856], [1.042, 6.953, 21.128], [10.024, 4.13, 16.844], [8.154, 1.978, 19.047], [8.041, 5.588, 22.604], [9.792, 4.288, 22.233], [4.544, 1.704, 21.131], [4.544, 5.585, 22.6], [7.361, 7.472, 15.661], [8.336, 5.974, 14.345], [0.613, 2.259, 16.125], [6.17, 9.474, 18.78], [6.29, 9.537, 22.23], [6.294, 4.292, 22.231], [4.973, 4.406, 17.891], [6.286, 2.696, 18.3], [6.29, 8.064, 20.838], [2.411, 2.874, 16.945], [1.041, 1.702, 21.132], [2.603, 5.738, 17.661], [1.04, 8.393, 22.653], [8.04, 0.335, 22.608], [5.258, 4.23, 15.637], [9.632, 8.009, 18.308], [9.79, 9.539, 22.231], [2.793, 2.814, 20.847], [9.792, 2.814, 20.845], [8.039, 8.394, 22.65], [4.545, 3.144, 22.658], [4.669, 6.922, 19.06], [9.26, 6.925, 16.566], [6.464, 2.814, 16.4], [7.627, 4.319, 18.594], [4.538, 0.335, 22.603], [9.792, 8.064, 20.841], [2.792, 8.066, 20.841], [6.515, 8.046, 17.382], [8.041, 6.952, 21.126], [6.402, 5.952, 18.34], [6.118, 8.157, 14.269], [4.541, 6.953, 21.126], [2.793, 4.288, 22.233], [1.06, 3.832, 19.238], [1.042, 5.584, 22.601], [3.681, 5.491, 15.243], [9.639, 3.611, 18.784], [1.218, 6.242, 15.322], [8.27, 9.17, 14.697], [2.938, 3.808, 18.573], [6.565, 0.546, 17.691], [8.043, 3.145, 22.658], [5.918, 4.934, 13.818], [9.789, 5.536, 20.646], [4.183, 9.48, 18.426], [8.042, 1.702, 21.133], [1.015, 7.61, 18.97], [1.041, 3.142, 22.661], [2.784, 0.286, 20.646], [4.104, 1.926, 11.878], [2.792, 5.537, 20.647], [9.787, 0.286, 20.648], [10.002, 5.394, 15.369], [4.541, 8.393, 22.654], [6.289, 0.287, 20.647], [8.784, 0.562, 17.613], [4.424, 2.199, 19.025], [1.039, 0.334, 22.605], [6.293, 5.537, 20.643], [6.294, 2.815, 20.844], [2.79, 9.54, 22.231], [4.011, 0.483, 15.992], [4.523, 2.756, 14.52], [10.214, 10.036, 14.887], [-0.104, 1.8, 18.038], [10.038, 9.491, 17.012], [9.257, 1.245, 15.79], [3.547, 4.867, 12.492], [6.584, 5.726, 16.335], [5.722, 1.881, 13.073]]}, "run_times": ["melt and quench of 2 cells with the learned potential PET-MAD, 64 runs (153 atoms): 2,117 to 4,718 s each on 4 vCPUs (AMD EPYC, Intel Xeon).", "r²SCAN relaxation, 128 runs (153 atoms): 93 to 873 s each on 16 vCPUs (AMD EPYC, Intel Xeon).", "HSE06 single point, 4 runs (153 atoms): 339 to 853 s each on 16 vCPUs (AMD EPYC, Intel Xeon)."]}